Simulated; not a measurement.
{"fragment": "Ni(dmap)2", "formula": "NiC10H24N2O2", "abbreviations": {"dmap": "1-dimethylamino-2-propoxide, C5H12NO"}, "face": "NiSi(111)", "about": "Part of a network of reactions for the thermal atomic layer deposition of NiSi on itself. The slab was cut from the crystal at rev-vdW-DF2's lattice (a = 5.156, b = 3.364, c = 5.600 Å), and is 8.2 Å thick, with its lowest 57% of atoms held and Ni and Si outermost. In rev-vdW-DF2 it had the lowest surface energy, by only 1 to 3%, of 39 endings of 9 low-index faces that aren't polar, each in its smallest cell, at chemical potentials midway between those of the film's equilibria with its two neighbouring solids. In rev-vdW-DF2's tests of this slab with Cl, CO and an adatom, a finer k-mesh than the energies' moved an energy of adsorption by up to 0.01 eV (0.8%), a wider cell (where the site was the same) by 0.009 eV (0.7%), and more held layers by 0.03 eV (2.3%), where the percentages are of those energies' mean size.", "method": "Plane-wave PAW DFT. rev-vdW-DF2 made the structures and vibrations, from starts that learned potentials proposed, and r²SCAN+rVV10, optB88-vdW and RPBE are single points on those structures. optB88-vdW is close kin to rev-vdW-DF2, so their agreement shows little, and RPBE has no dispersion, so it binds large fragments too weakly. A star marks what is adsorbed. Each fragment is alone in its cell on a clean face, where a film that grows is crowded and rough. Energies are electronic, with no zero-point energy unless they say so. The slab is Ni56Si64, with its lowest 68 atoms held, in a cell of 1.54 nm² by 27.5 Å, with a dipole correction. Its k-mesh is 2×2 shifted for structures and 3×3 shifted for energies, which are extrapolated from a Gaussian smearing of 0.2 eV. Each energy had a search for lower electronic states. rev-vdW-DF2's also tested for a magnet, and the other methods have spin only where it found one. Free molecules and solids were relaxed in rev-vdW-DF2 too, in cells and meshes of their own, and each method has one cutoff for them and the slab. Atoms count as bonded within 1.22 times the sum of their covalent radii plus 0.1 Å, and hollows of different stacking aren't told apart. Wavenumbers are with the slab held still, so by the reduced mass the stretch of a bond to one of its atoms is too low, by up to about half where that atom is much the lighter.", "search": "The learned potential PET-MAD relaxed 112 starts, which were made by bringing the free molecule down onto the face, and as that could put its centre on the slab, 72 more that were docked. It then tried 96 changes to the lowest. Another learned potential relaxed 144 more starts. DFT relaxed 6 of the proposed structures. Its state came from none of those searches' starts, but from a second search or a saddle's descent.", "known_errors": ["Against 9 binding energies of H, O and small molecules on Ru, Rh and Ir, derived from measurements, the mean absolute error was 0.33 eV (29% of the mean size) in rev-vdW-DF2, 0.49 (43%) in r²SCAN+rVV10, 0.33 (29%) in optB88-vdW and 0.29 (25%) in RPBE. In rev-vdW-DF2, all of them were too strong. RPBE's error is mostly that of NH₃ and two alkanes, which it binds too weakly or not at all. In rev-vdW-DF2, 7 differences between them of over 0.2 eV (0.61 on average) were 25% off, and 100% had the right sign. So rev-vdW-DF2 missed our pass mark (0.2 eV and 25%, with differences under 50% off and 85% right in sign). Trends between faces are barely tested. No measured case had a halogen, a precursor or a large ligand, or was on Mo or a compound.", "In all 26 whole reactions that were checked against tabulated enthalpies (of metal halides, carbonyls and RuO₄), all four methods put the way from the gaseous precursor to the film too far uphill, by a mean 1.6 to 1.9 eV a molecule (47% to 57% of the mean size). Their spread doesn't show this error, and how it's shared among the steps is unknown.", "A random 75 early fragments were searched again, about three times as hard and from another seed. In rev-vdW-DF2 that found a state over 0.1 eV lower (3% of a mean formation energy) in 6 of them, by at most 0.8 eV. The larger ones among them had had about 50 to 65 starts on PET-MAD, where later ones have 112."], "adsorption_energy_eV": {"reaction": "Ni(dmap)2(g) → Ni(dmap)2*", "rev-vdW-DF2": -4.71, "r²SCAN+rVV10": -5.07, "optB88-vdW": -4.87, "RPBE": -2.73, "range": "2.34 eV, 54% of their mean size (0.36 eV without RPBE)", "signs": "agree"}, "formation_energy_eV": {"reaction": "Ni(solid) + 10 CH4(g) + 2 H2O(g) + 2 NH3(g) → Ni(dmap)2* + 13 H2(g)", "rev-vdW-DF2": 5.1, "r²SCAN+rVV10": 5.75, "optB88-vdW": 4.69, "RPBE": 9.85, "range": "5.16 eV, 81% of their mean size (1.06 eV without RPBE)", "signs": "agree"}, "desorption": {"about": "Whole, by detailed balance with an ideal gas, assuming that every collision sticks with no barrier, on 15 sites a nm². It may react sooner. The adsorbate's atoms vibrate harmonically on a rigid slab, with imaginary modes and those under 50 cm⁻¹ raised to that, which understates the entropy of what is loosely bound.", "°C": [200, 300, 400], "rev-vdW-DF2_zero_point_change_on_adsorbing_eV": -0.02, "free_energy_of_adsorption_at_10_Pa_eV": {"rev-vdW-DF2": [-3.36, -3.08, -2.81], "r²SCAN+rVV10": [-3.72, -3.44, -3.17], "optB88-vdW": [-3.51, -3.24, -2.97], "RPBE": [-1.37, -1.1, -0.83]}, "log10_rate_constant_per_s": {"rev-vdW-DF2": [-32.1, -23.5, -17.5], "r²SCAN+rVV10": [-35.9, -26.6, -20.1], "optB88-vdW": [-33.7, -24.8, -18.6], "RPBE": [-10.9, -6.0, -2.6], "range": [25.0, 20.6, 17.5], "range_without_RPBE": [3.8, 3.1, 2.6]}}, "in_rev-vdW-DF2": {"bonded": "Ni to 2 Ni and 3 Si; O to 1 Si (×2)", "bonds_to_the_slab_Å": {"Ni1–Si(s)": [2.14, 2.26, 2.54], "Ni1–Ni(s)": [2.67, 2.75], "O8–Si(s)": [1.7], "O27–Si(s)": [1.68]}, "own_bonds_Å": {"C2–C6": 1.52, "Ni1–O8": 2.18, "C6–O8": 1.46, "C6–C9": 1.53, "C9–N12": 1.46, "N12–C13": 1.46, "N12–C17": 1.45, "C21–C25": 1.52, "C25–O27": 1.44, "C25–C28": 1.54, "Ni1–N31": 2.08, "C28–N31": 1.5, "N31–C32": 1.48, "N31–C36": 1.49}, "bader_charge_e": -1.61, "bader_charges_e": {"Ni1": -0.07, "C2": 0.02, "C6": 0.45, "O8": -1.33, "C9": 0.35, "N12": -0.96, "C13": 0.34, "C17": 0.33, "C21": 0.03, "C25": 0.48, "O27": -1.33, "C28": 0.27, "N31": -0.92, "C32": 0.3, "C36": 0.28}, "work_function_eV": {"clean": 4.92, "with_it": 3.64}, "d_band_centre_of_the_bonded_atoms_when_clean_eV": -2.11, "largest_move_of_a_slab_atom_Å": 0.33, "wavenumbers_cm-1": "28 44 56 66 71 79 101 109 119 122 148 155 159 184 192 210 220 226 230 250 260 267 273 296 304 308 328 338 345 375 411 416 441 452 461 489 497 594 639 824 827 849 866 884 887 901 934 964 1003 1025 1029 1032 1036 1077 1082 1086 1088 1102 1105 1133 1144 1166 1180 1215 1254 1258 1271 1294 1298 1321 1323 1345 1349 1357 1362 1388 1388 1403 1407 1419 1422 1426 1430 1431 1433 1435 1436 1437 1440 1443 1450 1451 1457 2793 2808 2831 2854 2875 2884 2889 2899 2937 2946 2951 2954 2962 2982 2997 2997 2999 3004 3012 3012 3016 3031 3042 3068", "poses_and_their_eV_above_it_on_the_structures_mesh": [["Ni to 2 Ni and 3 Si; O to 1 Si (×2)", 0.0], ["Ni to 2 Ni and 3 Si; O to 1 Si (×2)", 0.11], ["Ni to 1 Ni and 1 Si; O to 1 Si (×2)", 2.13], ["Ni to 1 Ni and 1 Si; O to 1 Si", 2.23], ["Ni to 1 Ni and 2 Si; O to 1 Si; O to 1 Ni", 2.25]], "structure_Å": "Ni1 0.00 0.00 1.06; C2 2.49 1.98 3.34; H3 3.28 2.47 3.92; H4 2.12 2.69 2.59; H5 1.67 1.73 4.02; C6 3.05 0.74 2.65; H7 3.94 1.02 2.07; O8 2.07 0.23 1.70; C9 3.43 -0.39 3.60; H10 3.92 0.03 4.50; H11 2.50 -0.87 3.95; N12 4.27 -1.39 2.95; C13 3.92 -2.76 3.30; H14 2.87 -2.96 3.04; H15 4.08 -3.00 4.38; H16 4.55 -3.46 2.71; C17 5.68 -1.12 3.15; H18 5.97 -1.21 4.23; H19 5.93 -0.11 2.80; H20 6.29 -1.84 2.58; C21 -2.69 -3.14 3.75; H22 -2.69 -4.21 3.52; H23 -1.88 -2.94 4.46; H24 -3.65 -2.89 4.23; C25 -2.53 -2.34 2.46; H26 -1.59 -2.64 1.95; O27 -3.65 -2.69 1.63; C28 -2.54 -0.81 2.65; H29 -3.11 -0.56 3.57; H30 -3.06 -0.36 1.80; N31 -1.20 -0.12 2.76; C32 -0.38 -0.75 3.82; H33 -0.95 -0.80 4.77; H34 -0.08 -1.76 3.52; H35 0.51 -0.14 3.98; C36 -1.49 1.28 3.14; H37 -0.55 1.85 3.19; H38 -2.14 1.74 2.39; H39 -1.98 1.31 4.13; Ni(s) 0.65 0.18 -1.52; Si(s) -0.48 1.78 -0.25; Si(s) -1.00 -1.17 -0.42; Ni(s) 1.03 -2.18 -0.26; Si(s) 2.33 -0.16 0.07; Si(s) -3.51 -3.19 0.04"}, "doubts": ["Some of these results are doubtful; see the notes after them."], "notes_on_the_results": {"doubts": ["In DFT 1 of its 6 starts didn't stay whole, and the lowest of those became Ni(dmap)* + dmap*, so this minimum may be a high and short-lived one, whose energy is no guide to how strongly the face binds it."]}, "run_times": ["a search for a fragment's poses with the learned potential PET-MAD (159 atoms): 4,550 s on 16 vCPUs (Intel Xeon).", "relaxations with a learned potential, and not DFT (159 atoms): 37 s on one shared H100.", "rev-vdW-DF2 relaxation of a slab, 7 runs (120 to 159 atoms): 55 to 1,671 s each on 16 vCPUs (AMD EPYC).", "rev-vdW-DF2 single point on a slab, with a search for lower electronic states, 3 runs (120 to 159 atoms): 36 to 642 s each on 16 vCPUs (AMD EPYC).", "r²SCAN+rVV10 single point on a slab, with a search for lower electronic states, 2 runs (120 to 159 atoms): 214 to 435 s each on 16 vCPUs (AMD EPYC).", "optB88-vdW single point on a slab, with a search for lower electronic states, 2 runs (120 to 159 atoms): 69 to 107 s each on 16 vCPUs (AMD EPYC, Intel Xeon).", "RPBE single point on a slab, with a search for lower electronic states, 2 runs (120 to 159 atoms): 54 to 76 s each on 16 vCPUs (AMD EPYC).", "rev-vdW-DF2 force constants of an adsorbate by finite differences in the DFT code, 7 runs (159 atoms): 1,042 to 4,251 s each on 16 vCPUs (AMD EPYC, Intel Xeon)."]}